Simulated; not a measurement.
{"formula": "Sr3Al4O9", "space_group": "P-1", "property": "band gap's change with temperature", "method": {"name": "the non-adiabatic theory of Allen, Heine and Cardona, with r²SCAN's electrons and harmonic phonons from displaced atoms in a supercell, and a learned potential's thermal expansion", "program": "VASP 6.6.1, with our DFT code for the Born charges, the electronic permittivity and the expansion's effect on the gap; UPET 0.3.1 for the learned potentials; phonopy 4.13.0 to test the phonons; and our own scripts for the force constants, the longest polar waves, Fröhlich's estimate and the expansion", "known_error": "In our tests on tetrahedral group IV, III–V and II–VI semiconductors, 12 slopes near 300 K were typically 12% off measurement, mostly too gentle, and 15 zero-point shifts 40% off (most against the values in Miglio et al., arXiv:2011.12765), mostly too large in size, but other crystals may err far more: in LiH the method missed nearly all of the gap's measured fall from 0 to 300 K."}, "notes": ["Each shift, and each change of the cell, is from the static crystal, whose atoms are at rest. A band edge's shift is positive upward in energy. The edges' wave vectors are the ground state's, and a real or warm crystal may order its valleys otherwise. Excitons, spin–orbit coupling and the phonons' anharmonicity are left out.", "The thermal expansion is by the quasi-harmonic approximation to first order, in the learned potential PET-OMAD, on a structure that the potential relaxed and DFT didn't. Its strains are put on the cell that is given, and DFT gives their effect on the gap.", "Such potentials' expansions are typically 10 to 20% off measurement, and sometimes far more, and they often err on which axis expands more.", "The phonons were calculated in one supercell, of 64 atoms and with one wave vector for its electrons, and interpolated to a mesh of 12×12×8, with a correction for longer polar waves.", "A broadening of the levels by 20 meV leaves the polar phonons' part of the slope unsure by about 20%, and usually too steep.", "Fröhlich's binding, αħω, is what the field of the polar phonons alone would give a carrier at its band edge, and is only for comparison. Its mass is the square of the mean of √m over directions and over the edge's bands, a polar phonon's energy from the edge.", "A band edge's k is in the reciprocal vectors of the cell that is given.", "The gap at 300 K is the ground state's gap plus the shift, so it has that gap's error.", "The remaining notes are on the crystal's structure and ground state.", "The gap in r²SCAN is typically 20 to 30% too narrow, by our tests."], "caution": "Some of these results are doubtful; see the notes after them.", "structure": {"cell": {"a": 6.631, "b": 7.902, "c": 9.542, "alpha": 84.87, "beta": 73.1, "gamma": 73.84}, "sites": [["Sr", "2i", 0.0526, 0.0564, 0.1901], ["Sr", "2i", 0.1812, 0.5686, 0.1693], ["Sr", "2i", 0.3081, 0.2129, 0.4568], ["Al", "2i", 0.2556, 0.7386, 0.4395], ["Al", "2i", 0.3306, 0.5546, 0.7354], ["Al", "2i", 0.3986, 0.1757, 0.8008], ["Al", "2i", 0.4335, 0.8121, 0.9189], ["O", "2i", 0.0265, 0.8097, 0.3748], ["O", "2i", 0.2056, 0.7211, 0.6301], ["O", "2i", 0.2137, 0.3771, 0.7786], ["O", "2i", 0.2586, 0.0194, 0.8881], ["O", "2i", 0.297, 0.6557, 0.901], ["O", "2i", 0.3024, 0.2384, 0.1959], ["O", "2i", 0.3904, 0.5237, 0.3621], ["O", "2i", 0.4152, 0.8036, 0.1064], ["O", "2i", 0.4347, 0.8818, 0.3816]], "relaxed_in": "r²SCAN", "starting_structure": "a guess, made by putting other elements into another crystal's structure, and relaxing or resizing it with learned potentials"}, "values": {"slope_at_300_K_meV_per_K": -1.31, "zero_point_shift_meV": -675, "shift_at_300_K_meV": -920, "change_from_0_to_300_K_meV": -245, "band_gap_at_300_K_in_r²SCAN_eV": 3.61, "by_vibrations_at_a_fixed_lattice": {"slope_at_300_K_meV_per_K": -1.16, "zero_point_shift_meV": -641, "shift_at_300_K_meV": -858}, "by_thermal_expansion": {"slope_at_300_K_meV_per_K": -0.15, "zero_point_shift_meV": -34, "shift_at_300_K_meV": -62}, "valence_edge_at_a_fixed_lattice": {"at": "a point near k = (0.53, 0.33, −0.15)", "slope_at_300_K_meV_per_K": 0.8, "zero_point_shift_meV": 455, "shift_at_300_K_meV": 608}, "conduction_edge_at_a_fixed_lattice": {"at": "Γ", "slope_at_300_K_meV_per_K": -0.37, "zero_point_shift_meV": -187, "shift_at_300_K_meV": -251}, "frohlich_coupling": {"hole": 12, "electron": 2.6}, "frohlich_binding_meV": {"hole": 620, "electron": 140}, "frohlich_mass_m_e": {"hole": 8.7, "electron": 0.44}, "mean_electronic_permittivity": 2.8, "mean_static_permittivity": 8.3, "mean_polar_phonon_meV": 53, "mean_phonon_meV": 50, "rms_displacement_along_one_axis_pm": {"O": {"0 K": 5.8, "300 K": 9.5}, "Al": {"0 K": 4.4, "300 K": 7.5}, "Sr": {"0 K": 4.1, "300 K": 8.8}}, "volume_change_in_a_learned_potential_percent": {"0 K": 0.83, "300 K": 1.38}, "axes_change_at_300_K_in_a_learned_potential_percent": {"a": 0.21, "b": 0.77, "c": 0.3}}, "ground_state": {"method": "r²SCAN", "program": "our DFT code", "energy_above_hull_meV_per_atom": 0, "band_gap_eV": 4.53, "magnetic_order": "none"}, "notes_on_the_results": {"notes": ["A second learned potential, PET-MAD, gives its own expansion, likewise of a structure that it relaxed, which moves the gap by −29 meV at 0 K and −44 meV at 300 K, with a slope of −0.087 meV/K.", "Halving that mesh moves the shifts at 0 and 300 K by 23 and 11 meV, and the slope by 0.06 meV/K.", "A hole couples so strongly that it may well trap itself, which this theory leaves out.", "In VASP's runs for the vibrations, the gap between the wave vectors of the ground state's edges is 4.54 eV before any shift."]}, "run_times": {"this_property": ["Our DFT code, r²SCAN single point, 8 runs (32 atoms): from 7 s (24 k-points) to 25 s (96 k-points) on 16 vCPUs (AMD EPYC), summing to 2.4 min.", "Our DFT code, r²SCAN DFPT permittivity and Born charges with their ground state (32 atoms, 24 k-points, further k-points of its own for the field's response): 30 s on 16 vCPUs (AMD EPYC).", "The learned potential PET-OMAD, relaxation, and quasi-harmonic phonons in supercells (32-atom unit cell): 7.4 min on 16 vCPUs (AMD EPYC).", "Our DFT code, r²SCAN single point with band energies, 7 runs (32 atoms, 24 k-points): from 15 s (bands at 50 k-points) to 23 s (bands at 78 k-points) on 16 vCPUs (AMD EPYC), summing to 2.3 min.", "The learned potential PET-MAD, relaxation, and quasi-harmonic phonons in supercells (32-atom unit cell): 12 min on 16 vCPUs (AMD EPYC).", "Our DFT code, r²SCAN single point with band energies (32 atoms, 24 k-points, bands at 1 k-point): 9 s on 16 vCPUs (AMD EPYC)."]}}